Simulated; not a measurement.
{"formula": "Sr3YTi2O9", "space_group": "P-3m1", "property": "magnetic ground state among collinear orders", "method": {"name": "r²SCAN", "program": "dft", "known_error": "On oxides and halides that come out as metals without a U in our tests, it told rightly whether a magnet has a net moment or is an antiferromagnet in 25 of 44, and gave moments to 32 of 38 that have no magnetic order. Its competing phases and elements may have used any of our builds. Put on one zero, their energies agreed within 0.13 meV per atom in nine of ten, but about one magnetic run in fifty ended in another state."}, "notes": ["The moments are spins alone, and a site's is that within a sphere whose radius is about 0.4 of its atom's shortest bond.", "A label such as O1 counts that element's sites, in the structure's order.", "r²SCAN can give a metal moments that are too large, or that the real one lacks, and can choose the wrong order."], "caution": "Some of these results are doubtful; see the notes after them.", "structure": {"cell": {"a": 5.701, "c": 7.176}, "sites": [["Sr", "1a", 0, 0, 0], ["Sr", "2d", "1/3", "2/3", 0.2968], ["Y", "1b", 0, 0, 0.5], ["Ti", "2d", "1/3", "2/3", 0.8311], ["O", "3e", 0.5, 0, 0], ["O", "6i", 0.1736, 0.8264, 0.6897]], "relaxed_in": "r²SCAN", "starting_structure": "a calculated one from the Alexandria database"}, "values": {"magnetic_order": "ferromagnetic", "kind_of_order_is_decided_in_this_method": false, "net_moment_μB_per_formula_unit": 1.0, "magnetisation_T": 0.058, "site_moments_μB": {"O1": 0.17, "O2": 0.09}, "spin_polarisation_at_fermi_level_percent": -93, "whole_band_gap_of_the_insulating_spin_eV": 3.45, "list_of_orders": [{"order": "parallel spins", "energy_meV_per_magnetic_atom": 0}, {"order": "spins opposed in all of the O1–O1 pairs at 7.18 Å", "energy_meV_per_magnetic_atom": 1.5}, {"order": "no moments", "energy_meV_per_magnetic_atom": 4.2}]}, "ground_state": {"method": "r²SCAN", "program": "dft", "energy_above_hull_meV_per_atom": 104}, "notes_on_the_results": {"notes": ["By their coarse meshes of k-points, the list's energies can be several meV off.", "The polarisation is averaged over about 0.1 eV, and is negative since it favours the minority spin.", "The magnetic order is undecided, since the lowest states are too close to rank with confidence. One of them has opposed spins and no net moment, and the values are for another.", "This is the lowest state found from nine collinear starts. The list's distances and energies, per O, are from rougher runs with fewer k-points, on the structure relaxed from parallel spins. With the full k-points, and relaxed only where that promised a gain, the best other state lies 0.4 meV per O higher.", "The ground state's Fermi level lies about 0.3 eV below a gap of about 3.0 eV, with 1 hole between them for every 15 atoms. It is a half-metal, with its gap in the majority spin. The polarisation's average reaches an edge of that gap, so the polarisation isn't a half-metal's 100% in the other spin, and the crystal may only be near one. The crystal's carriers and moments are those of holes in its anions' p bands. A functional without exact exchange spreads such holes too far, and so can a hybrid on the same symmetric structure. A real crystal would probably trap them, on single anions or in bonds between two, and not be a magnetic metal."]}}